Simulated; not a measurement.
{"step": "Ti(N(CH3)2)2* → Ti(N(CH3)2)* + N(CH3)2*", "face": "C54-TiSi₂(111)", "about": "Part of a network of reactions for the thermal atomic layer deposition of TiSi2 on itself. The slab was cut from the crystal at rev-vdW-DF2's lattice (a = 4.805, b = 8.267, c = 8.541 Å), and is 6.9 Å thick, with its lowest 42% of atoms held and Si outermost. In rev-vdW-DF2 it had the lowest surface energy of 26 endings of 9 low-index faces that aren't polar, each in its smallest cell, at chemical potentials midway between those of the film's equilibria with its two neighbouring solids. In rev-vdW-DF2's tests of this slab with Cl, CO and an adatom, a finer k-mesh than the energies' moved an energy of adsorption by up to 0.01 eV (1.1%), a wider cell (where the site was the same) by 0.006 eV (0.5%), and more held layers by 0.04 eV (3.5%), where the percentages are of those energies' mean size. The film is taken to be this form of the crystal, though it may grow in another, or be amorphous.", "method": "Plane-wave PAW DFT in our DFT code. rev-vdW-DF2 made the structures and vibrations, from starts that learned potentials proposed, and r²SCAN+rVV10, optB88-vdW and RPBE are single points on those structures. optB88-vdW is close kin to rev-vdW-DF2, so their agreement shows little, and RPBE has no dispersion, so it binds large fragments too weakly. A star marks what is adsorbed. Each fragment is alone in its cell on a clean face, where a film that grows is crowded and rough. Energies are electronic, with no zero-point energy unless they say so. The slab is Ti24Si48, with its lowest 30 atoms held, in a cell of 1.36 nm² by 25 Å, with a dipole correction. Its k-mesh is 2×2 shifted for structures and 3×3 for energies, which are extrapolated from a Gaussian smearing of 0.2 eV. Each energy had a search for lower electronic states. rev-vdW-DF2's also tested for a magnet, and the other methods have spin only where it found one. Wavenumbers are with the slab held still, so by the reduced mass the stretch of a bond to one of its atoms is too low, by up to about half where that atom is much the lighter. Reactants and products are each at their lowest found, and apart, from runs that aren't among those timed here. Atoms count as bonded within 1.22 times the sum of their covalent radii plus 0.1 Å, and hollows of different stacking aren't told apart.", "search": "The learned potential PET-MAD began 18 scans and 40 guesses with the bonds half made, and refined the lowest, which it also tried at 24 other places. Another learned potential climbed from 32 copies of the lowest tops. DFT tried 2 of the lowest paths, and a lower one may exist. Moves between sites and conformers are taken to be faster than the step. One calculator jumped between all these structures, which is the likely cause of any warning on its trajectory's energy.", "known_errors": ["Against 15 barriers of small molecules on Ru, Rh, Ir and NiAl, derived from measurements (three are those of functionals that match molecular beams, one of them RPBE), the mean absolute error was 0.41 eV (46% of the mean size) in rev-vdW-DF2, 0.50 (55%) in r²SCAN+rVV10, 0.35 (39%) in optB88-vdW and 0.16 (18%) in RPBE. On average rev-vdW-DF2 put the 7 from the gas 0.56 eV (77%) too low, the 5 splittings on the surface 0.29 eV (31%) too low and the 3 recombinations 0.28 eV (22%) too high. In rev-vdW-DF2, 29 differences between them of over 0.2 eV (0.87 on average) were 58% off, and 86% had the right sign. So rev-vdW-DF2 missed our pass mark (0.2 eV and 25%, with differences under 50% off and 85% right in sign). RPBE met it. Trends between faces are barely tested. No measured case had a halogen, a precursor or a large ligand, or was on Mo or a silicide.", "In all 26 whole reactions that were checked against tabulated enthalpies (of metal halides, carbonyls and RuO₄), all four methods put the way from the gaseous precursor to the film too far uphill, by a mean 1.6 to 1.9 eV a molecule (47% to 57% of the mean size). Their spread doesn't show this error, and how it's shared among the steps is unknown.", "A random 162 steps were searched again on PET-MAD alone, about three times as hard and from another seed. In rev-vdW-DF2 its top was over 0.1 eV lower (about 14% of a typical barrier) in 24, and that much higher in 11. Only 10 of the lower ones were converged saddles that lead to the products, and those were at most 0.5 eV lower.", "As a test of the program alone, VASP made r²SCAN+rVV10 single points on the same structures for 1099 steps of smaller fragments without spin. Its barriers differed from our DFT code's by a mean 0.004 eV (0.6% of their mean size), and by at most 0.03."], "outcome": "The top is a saddle that was converged on DFT's forces, with a negative curvature along its mode. DFT relaxations from its two sides gave the structures before and after it. Those could stop at 0.05 eV/Å, so either may be a shelf and no true minimum.", "top_above_the_reactants_eV": {"rev-vdW-DF2": 0.23, "r²SCAN+rVV10": 0.23, "optB88-vdW": 0.21, "RPBE": 0.07, "range": "0.16 eV, 86% of their mean size (0.02 eV without RPBE)"}, "reaction_energy_eV": {"rev-vdW-DF2": -0.05, "r²SCAN+rVV10": -0.11, "optB88-vdW": 0.01, "RPBE": -0.09, "range": "0.12 eV, of values near zero (0.12 eV without RPBE)", "signs": "too near zero to tell"}, "rates": {"about": "By transition-state theory, at kT/h over the highest in free energy of the top and the two sides, with no tunnelling, diffusion or count of equivalent paths. Where two fragments meet, a constant is per site, and is to be multiplied by both coverages. The adsorbate's atoms vibrate harmonically on a rigid slab, with imaginary modes and those under 50 cm⁻¹ raised to that, which understates the entropy of what is loosely bound.", "°C": [200, 300, 400], "forward": {"rev-vdW-DF2_zero_point_change_to_the_top_eV": -0.04, "rev-vdW-DF2_prefactor_over_the_top_at_300_°C_per_s": "3.3e+13", "log10_rate_constant_per_s": {"rev-vdW-DF2": [11.4, 11.8, 12.1], "r²SCAN+rVV10": [11.4, 11.8, 12.1], "optB88-vdW": [11.7, 12.0, 12.3], "RPBE": [13.0, 13.1, 13.1], "range": [1.6, 1.3, 1.0], "range_without_RPBE": [0.3, 0.2, 0.2]}}, "backward": {"rev-vdW-DF2_zero_point_change_to_the_top_eV": -0.02, "rev-vdW-DF2_prefactor_over_the_top_at_300_°C_per_s": "4.3e+12", "log10_rate_constant_per_s": {"rev-vdW-DF2": [9.9, 10.4, 10.8], "r²SCAN+rVV10": [9.2, 9.8, 10.3], "optB88-vdW": [10.7, 11.1, 11.3], "RPBE": [11.1, 11.3, 11.5], "range": [1.9, 1.5, 1.2], "range_without_RPBE": [1.5, 1.3, 1.0]}}}, "in_rev-vdW-DF2": {"apart": {"Ti(N(CH3)2)2*": "Ti to 4 Si and 2 Ti; N to 1 Si (×2)", "Ti(N(CH3)2)*": "Ti to 4 Si and 2 Ti", "N(CH3)2*": "N to 1 Si and 1 Ti"}, "along_the_path": {"before": {"eV_against_the_top_on_the_structures_mesh": -0.08, "parting_Ti1–N6_Å": 2.32, "bonded": "Ti to 4 Si and 2 Ti; N to 1 Si"}, "top": {"eV_against_the_top_on_the_structures_mesh": 0.0, "parting_Ti1–N6_Å": 2.84, "bonded": "Ti to 4 Si and 2 Ti; N to 1 Si"}, "after": {"eV_against_the_top_on_the_structures_mesh": -0.11, "parting_Ti1–N6_Å": 3.62, "bonded": "Ti to 4 Si and 2 Ti; N to 1 Si"}}, "at_the_top": {"bonds_to_the_slab_Å": {"Ti1–Si(s)": [2.6, 2.63, 2.73, 2.75], "Ti1–Ti(s)": [2.79, 3.3], "N6–Si(s)": [1.78]}, "own_bonds_Å": {"C2–N6": 1.46, "N6–C7": 1.46, "Ti1–N15": 1.91, "C11–N15": 1.44, "N15–C16": 1.45}, "bader_charge_e": 0.23, "bader_charges_e": {"Ti1": 1.36, "C2": 0.33, "N6": -1.39, "C7": 0.32, "C11": 0.35, "N15": -1.1, "C16": 0.32}, "work_function_eV": {"clean": 4.68, "with_it": 3.91}, "d_band_centre_of_the_bonded_atoms_when_clean_eV": 1.08, "largest_move_of_a_slab_atom_Å": 0.31, "wavenumbers_cm-1": "49i 38 56 72 95 108 118 132 155 181 184 207 233 265 267 277 299 310 332 514 548 916 921 1032 1038 1046 1069 1091 1116 1138 1151 1225 1230 1383 1383 1396 1403 1408 1415 1423 1426 1430 1435 1449 1457 2850 2856 2883 2886 2893 2903 2915 2941 2946 2989 2990 3012", "structure_Å": "Ti1 0.00 0.00 0.80; C2 2.23 -1.85 2.83; H3 1.88 -1.31 3.73; H4 2.87 -2.69 3.15; H5 2.85 -1.15 2.23; N6 1.10 -2.32 2.03; C7 0.26 -3.26 2.77; H8 -0.09 -2.81 3.71; H9 -0.61 -3.55 2.16; H10 0.82 -4.18 3.02; C11 0.47 1.88 3.24; H12 1.21 2.37 2.60; H13 -0.33 2.61 3.48; H14 0.96 1.59 4.19; N15 -0.08 0.72 2.57; C16 -1.05 -0.01 3.36; H17 -0.60 -0.43 4.28; H18 -1.47 -0.85 2.77; H19 -1.90 0.64 3.65; Ti(s) -0.22 0.09 -1.97; Ti(s) 2.69 -0.65 -0.99; Si(s) -1.08 -2.11 -0.58; Si(s) 1.55 1.63 -0.50; Si(s) 1.22 -2.39 0.26; Si(s) -1.98 1.55 0.05"}}, "run_times": ["a search for a fragment's poses with the learned potential PET-MAD (91 atoms): 650 s on 16 vCPUs (AMD EPYC).", "a search for a step's saddles with the learned potential PET-MAD (91 atoms): 1,627 s on 16 vCPUs (AMD EPYC).", "rev-vdW-DF2 search for a saddle and its ends in our DFT code, with the learned potential PET-MAD choosing the steps (91 atoms): 937 s on 16 vCPUs (AMD EPYC).", "rev-vdW-DF2 relaxation of a slab in our DFT code (72 atoms): 25 s on 16 vCPUs (AMD EPYC).", "rev-vdW-DF2 single point on a slab in our DFT code, with a search for lower electronic states, 3 runs (72 to 91 atoms): 14 to 375 s each on 16 vCPUs (AMD EPYC).", "r²SCAN+rVV10 single point on a slab in our DFT code, with a search for lower electronic states, 2 runs (72 to 91 atoms): 85 to 161 s each on 16 vCPUs (AMD EPYC).", "optB88-vdW single point on a slab in our DFT code, with a search for lower electronic states, 2 runs (72 to 91 atoms): 27 to 61 s each on 16 vCPUs (AMD EPYC).", "RPBE single point on a slab in our DFT code, with a search for lower electronic states, 2 runs (72 to 91 atoms): 19 to 42 s each on 16 vCPUs (AMD EPYC).", "searches for saddles and their ends with a learned potential, and not DFT (91 atoms): 32 s on one shared H100.", "rev-vdW-DF2 force constants of an adsorbate by finite differences in our DFT code, 4 runs (91 atoms): 444 to 583 s each on 16 vCPUs (AMD EPYC)."]}